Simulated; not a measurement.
{"formula": "Sr2Cu5F14", "space_group": "C2/c", "property": "magnetic ground state among collinear orders", "method": {"name": "r²SCAN+U (U = 3 eV on Cu)", "program": "dft", "known_error": "It can choose the wrong order, or give one to a crystal that really has none, and on three antiferromagnets of divalent Cu in our tests, r²SCAN with a U made the strongest coupling 1.3 to 1.9 times the measured one. Its competing phases and elements may have used any of our builds. Put on one zero, their energies agreed within 0.13 meV per atom in nine of ten, but about one magnetic run in fifty ended in another state."}, "notes": ["The moments are spins alone, and a site's is that within a sphere whose radius is about 0.4 of its atom's shortest bond.", "A label such as Cu1 counts that element's sites, in the structure's order.", "In our tests on five chlorides and bromides, the gap in r²SCAN with a U was up to 1.5 eV too narrow. We have tested no fluoride, whose gap may be several eV too narrow."], "caution": "Some of these results are doubtful; see the notes after them.", "structure": {"cell": {"a": 17.727, "b": 6.464, "c": 10.241, "beta": 118.21}, "sites": [["Sr", "8f", 0.1707, 0.1153, 0.1388], ["Cu", "4e", 0, 0.1396, 0.25], ["Cu", "8f", 0.0394, 0.3535, 0.6424], ["Cu", "8f", 0.1749, 0.3853, 0.4929], ["F", "8f", 0.0396, 0.351, 0.1353], ["F", "8f", 0.0443, 0.0614, 0.6466], ["F", "8f", 0.0778, 0.3533, 0.895], ["F", "8f", 0.1101, 0.135, 0.4125], ["F", "8f", 0.1501, 0.345, 0.655], ["F", "8f", 0.221, 0.3615, 0.3596], ["F", "8f", 0.2472, 0.0905, 0.8903]], "relaxed_in": "r²SCAN+U (U = 3 eV on Cu)", "starting_structure": "a calculated one from the Open Quantum Materials Database"}, "values": {"magnetic_order": "antiferromagnetic", "kind_of_order_is_decided_in_this_method": true, "net_moment_μB_per_formula_unit": 0.0, "site_moments_μB": {"Cu1": [0.8, -0.8], "Cu2": [0.79, -0.79], "Cu3": [0.79, -0.79], "F1": [0.04, -0.04], "F2": [0.03, -0.03], "F3": [0.05, -0.05], "F6": [0.05, -0.05], "F7": [0.06, -0.06]}, "list_of_orders": [{"order": "spins opposed in none of the Cu2–Cu2 pairs at 3.12 Å, none of the Cu3–Cu3 pairs at 3.13 Å and all of the Cu2–Cu2 pairs at 3.19 Å", "energy_meV_per_magnetic_atom": -6.3}, {"order": "the ground state's order (spins opposed in none of the Cu2–Cu2 pairs at 3.12 Å, all of the Cu3–Cu3 pairs at 3.13 Å and all of the Cu2–Cu2 pairs at 3.19 Å)", "energy_meV_per_magnetic_atom": -6.2}, {"order": "spins opposed in half of the Cu2–Cu2 pairs at 3.12 Å, half of the Cu3–Cu3 pairs at 3.13 Å and half of the Cu2–Cu2 pairs at 3.19 Å", "energy_meV_per_magnetic_atom": -5.3}, {"order": "spins opposed in all of the Cu2–Cu2 pairs at 3.12 Å, all of the Cu3–Cu3 pairs at 3.13 Å and all of the Cu2–Cu2 pairs at 3.19 Å", "energy_meV_per_magnetic_atom": -4.8}, {"order": "parallel spins", "energy_meV_per_magnetic_atom": 0}]}, "ground_state": {"method": "r²SCAN+U", "program": "dft", "energy_above_hull_meV_per_atom": 18}, "notes_on_the_results": {"notes": ["By their coarse meshes of k-points, the list's energies can be several meV off.", "Spins are opposed in all of the Cu3–Cu3 pairs at 3.13 Å and in all of the Cu2–Cu2 pairs at 3.19 Å.", "This is the lowest state found from 80 collinear starts. The list's distances and energies, per Cu, are from rougher runs with fewer k-points, on the structure relaxed from parallel spins. With the full k-points, and relaxed only where that promised a gain, this state lies 6.2 meV per Cu below parallel spins. Relaxing this order promised next to no gain, so its structure is the one to which the parallel start relaxed. The order that is lowest in the list has no final run to set against this one, so the pattern of the opposed spins is in doubt. The list leaves out further states, from −5.0 up.", "The electrons with a U may settle in several states, and this is the lowest that a search found in this cell."]}}